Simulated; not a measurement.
{"formula": "BaAu9Bi2", "space_group": "R-3m", "property": "relaxed structure and formation energy", "method": {"name": "r²SCAN", "program": "our DFT code", "known_error": "On alloys and other crystals with few anions or none in our tests, it missed measured formation enthalpies by 0.05 eV per atom and volumes by 1.5% on average. Its competing phases and elements may have used any of our builds. Put on one zero, their energies agreed within 0.13 meV per atom in nine of ten, but about one magnetic run in fifty ended in another state."}, "notes": ["A learned potential took the relaxation's first steps, and DFT finished it. No distortion of lower symmetry was looked for, except any that an order of spins or orbitals brings, so the crystal may be unstable against one.", "The values with spin–orbit coupling rest on a further run, with no atom moved. All the others leave it out. In our tests on six compounds, our DFT code and VASP differed by 0.01 eV per atom on average in the coupling's effect on the formation energy.", "The hull is built from a list of measured and predicted phases of these elements, in the same method. Most of those were relaxed by a learned potential and then loosely by DFT, which in a few left the potential's cell as it was.", "In our tests the cohesive energies of 22 transition metals missed by 0.4 eV per atom on average, and a compound carries its elements' errors in proportion.", "Without spin–orbit coupling, which lowers free atoms of Tl, Pb, Bi and Po, the cohesive energy is too high.", "The states at the Fermi level are averaged over about 0.1 eV.", "A label such as Au1 counts that element's sites, in the structure's order.", "The formation energy is relative to bcc Ba, fcc Au and rhombohedral Bi.", "Our list of phases has no other structure of this formula, so none was compared."], "structure": {"cell": {"a": 5.725, "c": 27.717}, "sites": [["Ba", "3a", 0, 0, 0], ["Au", "3b", 0, 0, 0.5], ["Au", "6c", 0, 0, 0.3335], ["Au", "18h", 0.1652, 0.8348, 0.2497], ["Bi", "6c", 0, 0, 0.1496]], "relaxed_in": "r²SCAN", "before_relaxation": {"source": "a calculated one from the Alexandria database", "space_group": "R-3m", "cell": {"a": 5.765, "c": 28.179}, "sites": [["Ba", "3a", 0, 0, 0], ["Au", "3b", 0, 0, 0.5], ["Au", "6c", 0, 0, 0.3334], ["Au", "18h", 0.1652, 0.8348, 0.2496], ["Bi", "6c", 0, 0, 0.15]]}}, "values": {"formation_energy_eV_per_atom": -0.239, "energy_above_hull_meV_per_atom": 11, "cohesive_energy_eV_per_atom": 3.36, "band_gap_eV": 0.0, "states_at_fermi_level_per_eV_per_atom": 0.34, "unenhanced_sommerfeld_coefficient_mJ_per_K2_per_mol_of_atoms": 0.79, "density_g_per_cm3": 14.74, "volume_Å3_per_atom": 21.85, "magnetic_order": "none", "formation_energy_with_spin_orbit_eV_per_atom": -0.223, "band_gap_with_spin_orbit_eV": 0.0, "states_at_fermi_level_with_spin_orbit_per_eV_per_atom": 0.38, "dimensions_of_bonding": 3, "is_polar": false, "nearest_neighbours_Å": {"Au–Au": 2.84, "Au–Bi": 3.22, "Ba–Au": 3.31}, "neighbours": {"Ba": "18 Au (6 at 3.31 and 12 at 3.68 Å) and 2 Bi at 4.15 Å", "Au1": "6 Au at 2.84 Å and 6 Bi at 3.34 Å [icosahedron]", "Au2": "9 Au (3 at 2.84, 3 at 2.85 and 3 at 3.31 Å) and 3 Ba at 3.31 Å", "Au3": "7 Au (4 at 2.84, 1 at 2.85 and 2 at 2.89 Å), 3 Bi (1 at 3.22 and 2 at 3.40 Å) and 2 Ba at 3.68 Å [icosahedron]", "Bi": "12 Au (3 at 3.22, 3 at 3.34 and 6 at 3.40 Å), 3 Bi at 3.44 Å and 1 Ba at 4.15 Å"}, "lowest_mixture_of_other_formulas": [{"formula": "Ba2Au17", "space_group": "R-3m", "share_of_atoms": 0.452, "formation_energy_eV_per_atom": -0.313, "structure_is_from": "Alexandria"}, {"formula": "AuBi", "space_group": "P6_3/mmc", "share_of_atoms": 0.333, "formation_energy_eV_per_atom": -0.012, "structure_is_from": "Alexandria"}, {"formula": "BaAu5", "space_group": "P6/mmm", "share_of_atoms": 0.214, "formation_energy_eV_per_atom": -0.486, "structure_is_from": "the Materials Project"}], "energy_above_that_mixture_meV_per_atom": 11}, "notes_on_the_results": {"notes": ["No lower state came from starting with parallel or opposed spins."]}, "run_times": {"relaxation_and_ground_state": ["The learned potential PET-MAD, first guess at the structure, which DFT may not use (12 atoms): 20 s on 4 vCPUs (AMD EPYC).", "Our DFT code, r²SCAN single point, 9 runs (12 atoms): from 11 s (108 k-points, light settings) to 28 s (392 k-points) on 4 vCPUs (AMD EPYC), summing to 2.5 min.", "Our DFT code, r²SCAN single point, 4 runs (24 atoms, spin-polarised, light settings): from 21 s (98 k-points) to 40 s (100 k-points) on 16 vCPUs (AMD EPYC), summing to 2.0 min.", "Our DFT code, r²SCAN relaxation (12 atoms, 196 k-points, 6 steps): 14 s on 16 vCPUs (AMD EPYC).", "Our DFT code, r²SCAN single point with band energies (12 atoms, 196 k-points, bands at 98 k-points): 17 s on 16 vCPUs (AMD EPYC).", "Our DFT code, r²SCAN single point with density of states (12 atoms, 108 k-points, 864-point k-mesh for the density of states): 11 s on 16 vCPUs (AMD EPYC).", "Our DFT code, r²SCAN+SOC single point with density of states (12 atoms, 108 k-points, 864-point k-mesh for the density of states): 46 s on 16 vCPUs (AMD EPYC).", "Together these used 67 vCPU-minutes."]}}